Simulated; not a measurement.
{"property": "segregation of a dopant, solute or vacancy to a planar fault", "host": "Cu", "host_structure": "fcc", "fault": "extrinsic stacking fault on (1 1 1)", "guest": "Y on a site of Cu", "series": ["Guests on sites of Cu at the extrinsic stacking fault on (1 1 1) in fcc Cu"], "definition": "A segregation energy is that of the cell with the guest at a site, less that with it at the reference, 12.4 Å from the fault's middle. A negative one means that the fault binds the guest.", "method": "r²SCAN, with plane waves and PAW, in a fixed periodic cell of 156 sites, in which the faults lie 27 Å apart and the guest 8.8 Å from its images. The learned potential PET-MAD, which knows no charge, relaxed 15 starts, with the guest or its neighbours pushed off each site. r²SCAN relaxed every atom, from each ideal site, keeping each start's symmetry. The plane waves faded out smoothly about a cutoff of 450 eV, with Gaussian smearing of 0.2 eV, and energies are taken to zero width. It was relaxed on 4×4×1 k-points, and its energy is on 7×7×2. The DFT code's search for lower electronic states ran on each final structure, on the coarser mesh, and included magnetic ones. PBEsol and RPBE repeated the main sites as single points on r²SCAN's structures, at 360 and 360 eV. The structures were scaled by 0.997 for PBEsol and 1.027 for RPBE, which brings the pure host to that functional's own volume. There is no spin–orbit coupling, and no vibration or temperature. Neighbours are listed out to 3.08 Å, or to 1.22 times the nearest one's distance if that is more.", "known_errors": "No segregation energy has been checked directly. The changes that they imply in an intrinsic fault's energy missed their check against four measured alloys of Cu and Ag, with 5 to 10% of solute: all fell, as measured, but the median error was 75% (8 mJ/m²), and the three of Cu fell too far. Wider or longer cells, or denser k-meshes, moved the energies of ten substitutional solutes in nonmagnetic elemental metals by 0.005 eV (5%) on average, and at most by 0.02. Larger cells weren't tried in compounds. A search with three times the starts and no symmetry changed one of 13 cases drawn at random, none of them an interstitial, by over 0.01 eV. That was Ni in TiN, by 0.06, which can leave its site in several directions. A metal's expansion is an estimate, corrected by the finer mesh's stress and a guessed stiffness, and can differ by 0.05 Å from its relaxed structure's.", "segregation_energy_on_the_site_nearest_the_fault's_middle_eV": {"r2SCAN": -0.077, "PBEsol": -0.075, "RPBE": -0.063}, "agreement": "The methods agree on the sign. They span 0.014, or 20% of their mean size.", "sites": [{"height_ang": 0.0, "segregation_energy_eV": {"r2SCAN": -0.077, "PBEsol": -0.075, "RPBE": -0.063}, "r2SCAN": {"without_the_guest": {"stacking": "cubic", "neighbours_ang": "12 Cu at 2.529", "bader_charge_e": 0.0}, "neighbours_ang": "6 Cu at 2.655, 6 Cu at 2.696", "move_off_the_site_ang": 0.0, "bader_charge_e": 1.51, "segregation_on_the_coarser_mesh_eV": -0.057}}, {"height_ang": -2.07, "segregation_energy_eV": {"r2SCAN": -0.039, "PBEsol": -0.035, "RPBE": -0.036}, "r2SCAN": {"without_the_guest": {"stacking": "hexagonal", "neighbours_ang": "12 Cu at 2.530", "bader_charge_e": 0.0}, "neighbours_ang": "6 Cu at 2.658, 6 Cu at 2.703", "move_off_the_site_ang": 0.0, "bader_charge_e": 1.52, "segregation_on_the_coarser_mesh_eV": -0.008}}, {"height_ang": -4.14, "segregation_energy_eV": {"r2SCAN": -0.048}, "r2SCAN": {"without_the_guest": {"stacking": "cubic", "neighbours_ang": "9 Cu at 2.528, 3 Cu at 2.532", "bader_charge_e": 0.0}, "neighbours_ang": "6 Cu at 2.656, 3 Cu at 2.690, 3 Cu at 2.703", "move_off_the_site_ang": 0.02, "bader_charge_e": 1.51, "segregation_on_the_coarser_mesh_eV": -0.032}}, {"height_ang": -10.33, "segregation_energy_eV": {"r2SCAN": -0.003}, "r2SCAN": {"without_the_guest": {"stacking": "cubic", "neighbours_ang": "12 Cu at 2.528", "bader_charge_e": 0.0}, "neighbours_ang": "6 Cu at 2.655, 6 Cu at 2.697", "move_off_the_site_ang": 0.0, "bader_charge_e": 1.51, "segregation_on_the_coarser_mesh_eV": -0.001}}, {"height_ang": -12.39, "role": "the reference", "stands_at_eV": 0.0, "r2SCAN": {"without_the_guest": {"stacking": "cubic", "neighbours_ang": "12 Cu at 2.528", "bader_charge_e": 0.0}, "neighbours_ang": "6 Cu at 2.655, 6 Cu at 2.697", "move_off_the_site_ang": 0.0, "bader_charge_e": 1.51}}], "change_in_the_fault's_energy_for_each_percent_of_those_sites_mJ_per_m2": {"about": "It's an estimate for dilute guests spread at random, with no segregation. One part sums the energies on the 5 atomic planes of Cu nearest the fault, and is uncertain by about 0.7, from the reference alone. The other is from the fault's own stress, as each per cent changes the lattice by +0.487%, taken as alike along all axes.", "r2SCAN": -5.7, "its_parts": {"from_the_sites": -7.2, "from_the_lattice": 1.5}}, "relaxation_volume_at_the_reference_from_the_cell's_pressure_r2SCAN_ang3": 16.7, "clean_fault_r2SCAN": {"energy_mJ_per_m2": 52.7, "expansion_along_the_normal_ang": 0.01, "volume_for_each_site_ang3": 11.43}, "perfect_crystal_r2SCAN": {"space_group": "Fm-3m (225)", "unstrained_cell_to_which_the_indices_refer": {"a_ang": 3.576, "b_ang": 3.576, "c_ang": 3.576, "alpha": 90.0, "beta": 90.0, "gamma": 90.0}, "bulk_modulus_at_fixed_shape_and_sites_GPa": 162}, "structures_r2SCAN": {"about": "The atoms are those nearest the guest, in Å from it, with z along the fault's normal.", "cell_ang": [[7.585, -4.379, 0.0], [0.0, 8.759, 0.0], [0.0, 0.0, 26.848]], "at_a_height_of_0.0_ang": ["Y 0.000 0.000 0.000", "Cu 1.328 2.299 0.000", "Cu 2.655 0.000 0.000", "Cu -1.328 -2.299 0.000", "Cu 1.328 -2.299 0.000", "Cu -2.655 0.000 0.000", "Cu -1.328 2.299 0.000", "Cu -1.343 -0.775 -2.206", "Cu 0.000 1.550 -2.206", "Cu -1.343 0.775 2.206", "Cu 1.343 -0.775 -2.206", "Cu 0.000 -1.550 2.206", "Cu 1.343 0.775 2.206", "Cu -2.498 -1.442 2.081", "Cu 2.498 1.442 -2.081", "Cu 2.498 -1.442 2.081", "Cu 0.000 -2.885 -2.081", "Cu 0.000 2.885 2.081", "Cu -2.498 1.442 -2.081", "Cu 0.000 0.000 -4.181", "Cu 0.000 0.000 4.181", "Cu 3.793 2.190 0.000", "Cu 0.000 4.379 0.000", "Cu 3.793 -2.190 0.000", "Cu -1.264 3.679 -2.095", "Cu -2.554 2.935 2.095", "Cu 2.554 -2.935 -2.095", "Cu 1.264 -3.679 2.095"], "at_the_reference": ["Y 0.000 0.000 0.000", "Cu 1.328 2.300 -0.001", "Cu 2.655 0.000 -0.001", "Cu -1.328 -2.299 -0.001", "Cu 1.328 -2.299 -0.001", "Cu -2.655 0.000 -0.001", "Cu -1.328 2.300 -0.001", "Cu 1.334 0.770 -2.214", "Cu -1.335 -0.771 2.213", "Cu 1.335 -0.771 2.213", "Cu 0.000 -1.541 -2.214", "Cu 0.000 1.541 2.213", "Cu -1.334 0.770 -2.214", "Cu 2.498 1.442 2.071", "Cu -2.498 -1.442 -2.072", "Cu 0.000 -2.884 2.071", "Cu 2.498 -1.442 -2.072", "Cu -2.498 1.442 2.071", "Cu 0.000 2.884 -2.072", "Cu 3.792 2.190 -0.001", "Cu 0.000 -4.379 -0.001", "Cu -3.792 2.190 -0.001", "Cu 2.557 -2.931 2.094", "Cu -1.260 3.680 2.094", "Cu 1.260 -3.680 -2.095", "Cu -2.557 2.931 -2.095", "Cu 1.266 0.731 4.195", "Cu 0.000 -1.462 4.195", "Cu -1.266 0.731 4.195", "Cu -1.266 -0.731 -4.196"]}, "run_times": ["r²SCAN relaxation of the perfect crystal, in the DFT code (1 atoms): 12 s on 8 vCPUs (AMD EPYC).", "r²SCAN relaxation of a fault, with single points of it and of the perfect crystal, in the DFT code (13 atoms): 270 s on 16 vCPUs (AMD EPYC).", "a search of a guest's sites and forms on the learned potential PET-MAD (156 atoms): 106 s on 16 vCPUs (AMD EPYC).", "r²SCAN runs of the wide cell without a guest, in the DFT code, 2 runs (156 atoms): 163 to 492 s each on 16 vCPUs (Intel Xeon).", "r²SCAN relaxation and single point of a guest at one site, in the DFT code, 5 runs (156 atoms): 966 to 2,667 s each on 16 vCPUs (AMD EPYC, AMD EPYC 9755, AMD EPYC 9R45, Intel Xeon).", "PBEsol search for the perfect crystal's volume, in the DFT code (1 atoms): 4 s on 8 vCPUs (AMD EPYC).", "PBEsol single points on r²SCAN's structures, in the DFT code, 3 runs (156 atoms): 786 to 1,694 s each on 16 vCPUs (AMD EPYC 9755, Intel Xeon).", "RPBE search for the perfect crystal's volume, in the DFT code (1 atoms): 6 s on 8 vCPUs (AMD EPYC).", "RPBE single points on r²SCAN's structures, in the DFT code, 3 runs (156 atoms): 473 to 1,780 s each on 16 vCPUs (AMD EPYC, AMD EPYC 9755, Intel Xeon)."]}